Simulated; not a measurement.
{"formula": "Mn2V4O9", "space_group": "C2/c", "property": "relaxed structure and formation energy", "method": {"name": "r²SCAN+U (U = 1.7 eV on Mn and 1 eV on V)", "program": "dft", "known_error": "On oxides and halides with a U in our tests, it missed measured formation enthalpies by 0.03 eV per atom and volumes by 1% on average. Its competing phases and elements may have used any of our builds. Put on one zero, their energies agreed within 0.13 meV per atom in nine of ten, but about one magnetic run in fifty ended in another state."}, "notes": ["A learned potential took the relaxation's first steps, and DFT finished it. No distortion of lower symmetry was looked for, except any that an order of spins or orbitals brings, so the crystal may be unstable against one.", "The hull is built from a list of measured and predicted phases of these elements, in the same method. Most of those were relaxed by a learned potential and then loosely by DFT, which in a few left the potential's cell as it was.", "The energies of the metals with a U, and of O₂, F₂ and Cl₂, each have a shift that is fitted to measured formation enthalpies.", "The states at the Fermi level are averaged over about 0.1 eV.", "A label such as V1 counts that element's sites, in the structure's order.", "The formation energy is relative to Mn's fitted energy, V's fitted energy and O₂'s fitted energy.", "Our list of phases has no other structure of this formula, so none was compared.", "r²SCAN+U can choose the wrong magnetic order, or give one to a crystal that really has none."], "caution": "Some of these results are doubtful; see the notes after them.", "structure": {"cell": {"a": 8.816, "b": 5.084, "c": 13.843, "beta": 90.31}, "sites": [["Mn", "8f", 0.0015, 0.0052, 0.3553], ["V", "8f", 0.1638, 0.4921, 0.6867], ["V", "8f", 0.1648, 0.4949, 0.9826], ["O", "4e", 0, 0.3211, 0.25], ["O", "8f", 0.0062, 0.3616, 0.5817], ["O", "8f", 0.1633, 0.1646, 0.7476], ["O", "8f", 0.176, 0.2122, 0.0817], ["O", "8f", 0.1922, 0.1598, 0.4202]], "relaxed_in": "r²SCAN+U (U = 1.7 eV on Mn and 1 eV on V)", "before_relaxation": {"source": "a calculated one from the Alexandria database", "space_group": "C2/c", "cell": {"a": 8.948, "b": 5.18, "c": 14.197, "beta": 90.53}, "sites": [["Mn", "8f", 0.0026, 0.0019, 0.3535], ["V", "8f", 0.1639, 0.4964, 0.6879], ["V", "8f", 0.1669, 0.4939, 0.9835], ["O", "4e", 0, 0.3162, 0.25], ["O", "8f", 0.0026, 0.3668, 0.5787], ["O", "8f", 0.1596, 0.1631, 0.7481], ["O", "8f", 0.1773, 0.2069, 0.0795], ["O", "8f", 0.1971, 0.1597, 0.4216]]}}, "values": {"formation_energy_eV_per_atom": -2.358, "energy_above_hull_meV_per_atom": 49, "band_gap_eV": 0.0, "states_at_fermi_level_per_eV_per_atom": 0.31, "unenhanced_sommerfeld_coefficient_mJ_per_K2_per_mol_of_atoms": 0.74, "density_g_per_cm3": 4.9, "volume_Å3_per_atom": 10.34, "magnetic_order": "ferromagnetic", "kind_of_order_is_decided_in_this_method": true, "net_moment_μB_per_formula_unit": 16.0, "dimensions_of_bonding": 3, "is_polar": false, "nearest_neighbours_Å": {"V–O": 1.87, "Mn–O": 2.06}, "neighbours": {"Mn": "6 O at 2.06 to 2.24 Å [MnO₆ octahedron, angles 81 to 105°]", "V1": "6 O at 1.87 to 2.11 Å [VO₆ octahedron, uneven bonds, angles 75 to 103°]", "V2": "6 O at 1.87 to 2.10 Å [VO₆ octahedron, uneven bonds, angles 79 to 102°]", "O1 and O3": "2 V at 1.87 to 1.98 Å and 2 Mn at 2.17 to 2.24 Å", "O2, O4 and O5": "3 V at 1.87 to 2.11 Å and 1 Mn at 2.06 to 2.08 Å"}, "shortest_distances_of_other_pairs_Å": {"V–V": 2.83, "Mn–Mn": 2.91, "Mn–V": 2.97}, "lowest_mixture_of_other_formulas": [{"formula": "MnV2O4", "space_group": "I4_1/a", "share_of_atoms": 0.408, "formation_energy_eV_per_atom": -2.418, "structure_is_from": "the Materials Project"}, {"formula": "Mn3V2O8", "space_group": "Cmce", "share_of_atoms": 0.325, "formation_energy_eV_per_atom": -2.3, "structure_is_from": "the Materials Project"}, {"formula": "V3O5", "space_group": "P-1", "share_of_atoms": 0.267, "formation_energy_eV_per_atom": -2.519, "structure_is_from": "the Materials Project"}], "energy_above_that_mixture_meV_per_atom": 49}, "notes_on_the_results": {"notes": ["Through its 6 O, Mn shares a face with 1 Mn, edges with 3 V, and corners with 9 V. Through its 6 O, V1 shares a face with 1 V, edges with 3 Mn, and corners with 3 Mn and 6 V (V–O–V 121 to 138°). Through its 6 O, V2 shares a face with 1 V, edges with 3 V, and corners with 6 Mn and 3 V (V–O–V 135 to 138°).", "Occupations of the d shells' natural orbitals, out of 1 for each spin, with U = 1.7 eV on Mn and 1 eV on V: Mn, majority 0.99 × 3, 0.95, 0.91 and minority 0.11 × 2, 0.04 × 2, 0.03; V1, majority 0.93, 0.79, 0.31, 0.29, 0.25 and minority 0.23, 0.21, 0.11, 0.09, 0.08; V2, majority 0.95, 0.66, 0.33, 0.27, 0.24 and minority 0.25, 0.23, 0.12, 0.10, 0.08.", "The electrons with a U may settle in several states, and this is the lowest that a search found in this cell.", "The crystal comes out as a metal with its U, which suits insulators: a U favours moments, and an order of charges or orbitals that would open a gap can be missed."]}, "run_times": {"relaxation_and_ground_state": ["The learned potential PET-OMat, first guess at the structure, which DFT may not use (30 atoms): 12 s on 4 vCPUs (Intel Xeon).", "r²SCAN+U single point, 39 runs (spin-polarised): from 10 s (30 atoms, 32 k-points) to 1.8 min (60 atoms, 150 k-points) on 16 vCPUs, summing to 24 min.", "r²SCAN+U single point, 2 runs (30 atoms, 24 k-points, spin-polarised, light settings): 16 to 33 s each on 4 vCPUs.", "r²SCAN+U search for the lowest filling of the orbitals, 3 runs (30 atoms, 9 k-points, spin-polarised, light settings): 39 s to 5.8 min each on 4 vCPUs, summing to 12 min.", "r²SCAN+U relaxation, 8 runs (spin-polarised): from 60 s (30 atoms, 300 k-points, 2 steps) to 3.8 min (30 atoms, 120 k-points, 16 steps) on 16 vCPUs (AMD EPYC), summing to 16 min.", "r²SCAN+U single point with band energies, 2 runs (30 atoms, 300 k-points, spin-polarised): 50 s (bands at 43 k-points) and 92 s (bands at 215 k-points) on 16 vCPUs (AMD EPYC).", "Together these used 12 vCPU-hours."]}}